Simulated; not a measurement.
{"formula": "Cs2HgPdF6", "space_group": "I4/mmm", "property": "relaxed structure and formation energy", "method": {"name": "r²SCAN", "program": "dft", "known_error": "On oxides and halides in our tests, it missed measured formation enthalpies by 0.07 eV per atom and volumes by 1% on average. Its competing phases and elements may have used any of our builds. Put on one zero, their energies agreed within 0.13 meV per atom in nine of ten, but about one magnetic run in fifty ended in another state."}, "notes": ["A learned potential took the relaxation's first steps, and DFT finished it. No distortion of lower symmetry was looked for, except any that an order of spins or orbitals brings, so the crystal may be unstable against one.", "The values with spin–orbit coupling rest on a further run, with no atom moved. All the others leave it out.", "The hull is built from a list of measured and predicted phases of these elements, in the same method. Most of those were relaxed by a learned potential and then loosely by DFT, which in a few left the potential's cell as it was.", "In our tests the cohesive energies of 22 transition metals missed by 0.4 eV per atom on average, and a compound carries its elements' errors in proportion.", "A label such as F1 counts that element's sites, in the structure's order.", "The formation energy is relative to bcc Cs, solid Hg, fcc Pd (ferromagnetic in r²SCAN, unlike the real metal; the moments lower that metal by about 10 meV per Pd atom) and F₂ molecules.", "In our tests on compounds of Rh, Ir, Pd, Pt or Au with oxygen or a halogen, the gap in r²SCAN was typically 30 to 50% narrower than HSE06's, which may itself be too wide."], "structure": {"cell": {"a": 6.319, "c": 9.69}, "sites": [["Cs", "4d", 0, 0.5, 0.25], ["Hg", "2a", 0, 0, 0], ["Pd", "2b", 0, 0, 0.5], ["F", "4e", 0, 0, 0.2108], ["F", "8h", 0.2778, 0.2778, 0]], "relaxed_in": "r²SCAN", "before_relaxation": {"source": "a calculated one from the Open Quantum Materials Database", "space_group": "I4/mmm", "cell": {"a": 6.234, "c": 9.368}, "sites": [["Cs", "4d", 0, 0.5, 0.25], ["Hg", "2a", 0, 0, 0], ["Pd", "2b", 0, 0, 0.5], ["F", "4e", 0, 0, 0.2256], ["F", "8h", 0.2726, 0.2726, 0]]}}, "values": {"formation_energy_eV_per_atom": -2.161, "energy_above_hull_meV_per_atom": 12, "cohesive_energy_eV_per_atom": 3.28, "band_gap_eV": 1.39, "gap_is_direct": false, "least_direct_gap_eV": 1.51, "density_g_per_cm3": 5.9, "volume_Å3_per_atom": 19.34, "magnetic_order": "none", "formation_energy_with_spin_orbit_eV_per_atom": -2.159, "band_gap_with_spin_orbit_eV": 1.37, "least_direct_gap_with_spin_orbit_eV": 1.47, "dimensions_of_bonding": 3, "is_polar": false, "nearest_neighbours_Å": {"Pd–F": 1.99, "Hg–F": 2.04, "Cs–F": 3.18}, "neighbours": {"Cs": "12 F (4 at 3.18 and 8 at 3.30 Å) [CsF₁₂ cuboctahedron]", "Hg": "6 F (2 at 2.04 and 4 at 2.48 Å, the nearest two 180° apart)", "Pd": "6 F (4 at 1.99 and 2 at 2.80 Å) [PdF₄ square]", "F1": "1 Hg at 2.04 Å, 1 Pd at 2.80 Å (Hg–F–Pd 180°) and 4 Cs at 3.18 Å", "F2": "1 Pd at 1.99 Å, 1 Hg at 2.48 Å (Pd–F–Hg 180°) and 4 Cs at 3.30 Å"}, "shortest_distances_of_other_pairs_Å": {"Cs–Hg": 3.98, "Cs–Pd": 3.98}, "lowest_mixture_of_other_formulas": [{"formula": "Cs2PdF5", "space_group": "P4/mmm", "share_of_atoms": 0.8, "formation_energy_eV_per_atom": -2.377, "structure_is_from": "Alexandria"}, {"formula": "HgF", "space_group": "I4/mmm", "share_of_atoms": 0.2, "formation_energy_eV_per_atom": -1.358, "structure_is_from": "the Materials Project"}], "energy_above_that_mixture_meV_per_atom": 12}, "notes_on_the_results": {"notes": ["Through its 6 F, Hg shares corners with 6 Pd. Through its 6 F, Pd shares corners with 6 Hg. That count leaves out Cs.", "Another structure of this formula, one from the Materials Project in space group Fm-3m, lies 2 meV per atom below the crystal, which counts as a tie, and its volume is about 7% smaller.", "No moments survive from a start with parallel spins.", "The band gap is indirect, from Γ to the zone-boundary point k = (0.5, 0.5, 0.5). The least direct gap lies at the zone-boundary point k = (0.5, 0.5, 0.5). Here k is in the reciprocal axes of the conventional cell."]}, "run_times": {"relaxation_and_ground_state": ["The learned potential PET-MAD, first guess at the structure, which DFT may not use (10 atoms): 15 s on 4 vCPUs (AMD EPYC).", "r²SCAN single point, 3 runs (10 atoms): from 8 s (32 k-points) to 18 s (75 k-points, spin-polarised) on 4 vCPUs (Intel Xeon), summing to 38 s.", "r²SCAN relaxation (10 atoms, 75 k-points, 5 steps): 11 s on 4 vCPUs (Intel Xeon).", "r²SCAN single point with band energies, 3 runs (10 atoms, 75 k-points): from 8 s (bands at 10 k-points) to 14 s (bands at 60 k-points) on 4 vCPUs (Intel Xeon), summing to 33 s.", "r²SCAN+SOC single point with band energies (10 atoms, 32 k-points, bands at 10 k-points): 23 s on 4 vCPUs (Intel Xeon).", "Together these used 8.0 vCPU-minutes."]}}